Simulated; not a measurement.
{"formula": "La2TiP2N6", "space_group": "R-3m", "property": "effective masses", "method": {"name": "r²SCAN without spin–orbit coupling or phonons, as the bare bands' conductivity masses, averaged over each edge's carriers at 300 K", "program": "The DFT code and BoltzTraP2 26.3.1"}, "notes": ["A carrier's mass is the harmonic mean over directions.", "The distance to the next band is the least at one k-point, among the states within 0.1 eV of the edge.", "Coordinates of k are in the reciprocal axes of the conventional cell.", "The remaining notes are on the crystal's structure and ground state.", "The gap in r²SCAN is typically 20 to 30% too narrow, by our tests."], "caution": "Some of these results are doubtful; see the notes after them.", "structure": {"cell": {"a": 5.511, "c": 15.891}, "sites": [["La", "6c", 0, 0, 0.2294], ["Ti", "3a", 0, 0, 0], ["P", "6c", 0, 0, 0.4345], ["N", "18h", 0.1645, 0.8355, 0.5885]], "relaxed_in": "r²SCAN", "starting_structure": "a calculated one from the Alexandria database"}, "values": {"electron_mass_mₑ": 1.2, "electron_masses_by_direction_mₑ": {"in the ab plane": 0.94, "along c": 2.9}, "electron_density_of_states_mass_mₑ": 1.3, "effective_density_of_conduction_states_at_300_K_per_cm3": 3.5e+19, "conduction_bottom_at": "Γ", "distance_to_the_next_conduction_band_eV": 0.07, "hole_mass_mₑ": 0.62, "hole_masses_by_direction_mₑ": {"in the ab plane": 0.78, "along c": 0.44}, "hole_density_of_states_mass_mₑ": 0.63, "effective_density_of_valence_states_at_300_K_per_cm3": 1.2e+19, "valence_top_at": "zone-boundary point k = (0, 0, 1.5)", "distance_to_the_next_valence_band_eV": 0.73}, "ground_state": {"method": "r²SCAN", "program": "dft", "energy_above_hull_meV_per_atom": 80, "magnetic_order": "none"}, "notes_on_the_results": {"notes": ["The gap of these bands, 1.15 eV, is well under HSE06's with spin–orbit coupling, 1.95, so their edges may be other states than the real ones, or have other shapes."], "on_the_method": {"known_error": "These bands' gap is far from HSE06's, which our tests don't cover, and a light band's mass can then be off by a factor of two or more."}}, "run_times": {"this_property": ["r²SCAN single point with band energies (11 atoms, 4×4×4 k-mesh, bands at 49 k-points): 9 s on 4 vCPUs (AMD EPYC).", "r²SCAN single point with band energies, 4 runs (11 atoms, 4×4×4 k-mesh): from 4 s to 7 s (both of those: bands at 320 k-points) on 16 vCPUs (AMD EPYC), summing to 23 s.", "BoltzTraP2, band interpolation and Boltzmann transport (11 atoms, 4 bands, 510 irreducible k-points): 6 s on 4 vCPUs (AMD EPYC).", "Together these used 7.1 vCPU-minutes."]}}